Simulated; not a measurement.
{"formula": "TlCePdSe3", "space_group": "P2_1/m", "property": "plasma frequency and Fermi velocity", "method": {"name": "r²SCAN+rVV10", "program": "The DFT code and BoltzTraP2 26.3.1", "known_error": "In our tests on 28 metals, its plasma frequencies missed the measured ones by 13% in the median and were mostly too high, most of all in the magnets Fe and FeSn, at 1.7 and 2.6 times the measured."}, "notes": ["BoltzTraP2 interpolated the bands from 475 irreducible k-points. The sums over the Fermi surface are at 300 K, without spin–orbit coupling. The plasma frequency is Drude's, unscreened. All electrons are taken to have one mean free path λ, which isn't calculated. Correlations that make electrons heavier are left out.", "Where Ce's 4f states lie at the Fermi level, their correlation can make the real velocity and plasma frequency far lower.", "The remaining notes are on the crystal's structure and ground state.", "r²SCAN leaves the 4f electron of trivalent Ce at the Fermi level, which can make an insulator a metal. A partly filled 4f shell has several states in r²SCAN, and a calculation can end in one that is up to 0.1 eV per atom above the lowest."], "caution": "Some of these results are doubtful; see the notes after them.", "values": {"plasma_frequency_eV": 1.44, "rms_fermi_velocity_1e5_m_per_s": 2.94, "resistivity_times_mean_free_path_1e-16_ohm_m2": 71.2, "lowest_plasma_frequency_eV": 0.17, "highest_plasma_frequency_eV": 2.35, "resistivity_times_mean_free_path_along_best_axis_1e-16_ohm_m2": 26.5, "resistivity_times_mean_free_path_along_worst_axis_1e-16_ohm_m2": null}, "structure": {"cell": {"a": 8.744, "b": 4.245, "c": 9.301, "beta": 106.25}, "sites": [["Tl", "2e", 0.1949, 0.25, 0.2307], ["Ce", "2e", 0.6863, 0.25, 0.1618], ["Pd", "2e", 0.0932, 0.25, 0.5716], ["Se", "2e", 0.1103, 0.25, 0.8671], ["Se", "2e", 0.5421, 0.25, 0.839], ["Se", "2e", 0.7876, 0.25, 0.4802]], "relaxed_in": "r²SCAN+rVV10", "starting_structure": "a calculated one from the Alexandria database"}, "ground_state": {"method": "r²SCAN+rVV10", "program": "dft", "energy_above_hull_meV_per_atom": 102, "magnetic_order": "none"}, "notes_on_the_results": {"notes": ["The plasma frequency is 2.35 eV along b, 0.81 along c and 0.17 normal to the bc plane, with a root mean square of 1.44. On their own k-mesh, these sums have 0.25 states per eV and atom at the Fermi level.", "The resistivity times λ is 26.5 × 10⁻¹⁶ Ω m² along b, 238 along c and 4100 normal to the bc plane, with a harmonic mean of 71.2. A product of over 999 isn't given as a value, since it is only rough, and the k-mesh's noise can make it far too low.", "A plasma frequency under 0.2 eV may be mostly the k-mesh's noise."]}, "run_times": {"this_property": ["r²SCAN+rVV10 single point with band energies, 5 runs (12 atoms, 144 k-points): from 11 s (bands at 175 k-points) to 24 s (bands at 72 k-points) on 16 vCPUs, summing to 95 s.", "BoltzTraP2, band interpolation and Boltzmann transport, 3 runs (12 atoms, 10 bands): from 2 s (72 irreducible k-points) to 3 s (475 irreducible k-points) on 4 vCPUs (AMD EPYC), summing to 8 s.", "Together these used 26 vCPU-minutes."]}}